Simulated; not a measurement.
{"formula": "InGeF3", "space_group": "Cm", "property": "orbital make-up of the electronic states", "method": {"name": "r²SCAN+rVV10, with Löwdin's projections of the states", "program": "our DFT code", "known_error": "In our tests on 61 crystals, our DFT code and VASP agreed within 0.05 eV on a centre and 1 point on a share nine times in ten, but another choice of orbitals often changes a share by 10 to 60% of itself, and typically moves a centre by 0.1 eV, or by 0.3 for an early metal's d and 0.7 for a metal's p."}, "notes": ["Our DFT code projects the states on free atoms' orbitals, made orthogonal by Löwdin's method, and our own script averages over energy, so counts and shares are approximate.", "A shell's centre is the mean energy of the middle 80% of its filled states, over all its element's atoms, and its marks are the means around their 10% and 90% points. Its count includes its share of the bonds, so a formally empty shell has one too.", "What a shell has below the lowest energy that is counted, as in the 2s bands of N, O and F, is left out, so its count can be short.", "Energies are from the valence-band top, and states are counted down to −12 eV, or −17 for In 5s and Ge 4s. A shell may have gaps between its marks, so its centre is a mean and needn't be a level. Weight in a distant band can pull a mark far out, and the centre too.", "The shares of the highest filled and the lowest empty state are means over any states that are degenerate with them. Those within 0.3 eV can differ, since a flatter band nearby can outweigh that state.", "The rest of the states lies in shells that aren't named, such as most elements' outer s, or in no orbital, as between the atoms.", "These states are calculated without spin–orbit coupling, which would split In 5p.", "The remaining notes are on the crystal's structure and ground state.", "The gap of a halide in r²SCAN+rVV10 is typically 25 to 35% too narrow, by our tests."], "caution": "The crystal's structure or ground state is in some doubt; see the notes after the results.", "structure": {"cell": {"a": 5.735, "b": 7.451, "c": 4.587, "beta": 92.64}, "sites": [["In", "2a", 0, 0, 0], ["Ge", "2a", 0.4954, 0, 0.4392], ["F", "2a", 0.3946, 0, 0.8208], ["F", "4b", 0.2646, 0.1698, 0.3346]], "relaxed_in": "r²SCAN+rVV10", "starting_structure": "a calculated one from the Alexandria database"}, "values": {"filled_shells": {"In 5s": {"electrons_per_atom": 1.8, "centre_eV": -1.97, "lower_mark_eV": -6.1, "upper_mark_eV": -0.6}, "In 5p": {"electrons_per_atom": 0.6, "centre_eV": -3.65, "lower_mark_eV": -6.4, "upper_mark_eV": -0.9}, "Ge 4s": {"electrons_per_atom": 1.5, "centre_eV": -4.99, "lower_mark_eV": -9.0, "upper_mark_eV": -0.8}, "Ge 4p": {"electrons_per_atom": 1.0, "centre_eV": -4.29, "lower_mark_eV": -6.5, "upper_mark_eV": -1.2}, "F 2p": {"electrons_per_atom": 5.6, "centre_eV": -5.09, "lower_mark_eV": -7.2, "upper_mark_eV": -3.6}}, "shares_within_0.3_eV_of_the_valence_band_top_percent": {"In 5s": 39, "Ge 4s": 24, "F 2p": 24, "Ge 4p": 8, "In 5p": 4, "the rest": 1}, "shares_within_0.3_eV_of_the_conduction_band_bottom_percent": {"In 5p": 58, "Ge 4p": 25, "F 2p": 8, "the rest": 8}, "shares_of_the_highest_filled_state_percent": {"In 5s": 38, "Ge 4s": 26, "F 2p": 25, "Ge 4p": 7, "In 5p": 3}, "shares_of_the_lowest_empty_state_percent": {"In 5p": 57, "Ge 4p": 24, "F 2p": 9, "the rest": 9}}, "ground_state": {"method": "r²SCAN+rVV10", "program": "our DFT code", "energy_above_hull_meV_per_atom": 231, "magnetic_order": "none"}, "notes_on_the_results": {"notes": ["The remaining notes are on the crystal's structure and ground state.", "Another structure of this formula, one built by analogy in space group P2_1/m, lies 24 meV per atom below the crystal."]}, "run_times": {"this_property": ["Our DFT code, r²SCAN+rVV10 single point with density of states (5 atoms, 6×6×6 k-mesh, 12×12×12 k-mesh for the density of states): 18 s on 16 vCPUs (AMD EPYC)."]}}